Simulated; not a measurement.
{"material": "amorphous SiO₂/largely crystalline HfO₂ with an oxide layer of 50% B and 50% Sr", "family": "dipole layers between amorphous silica and largely crystalline hafnia", "design": {"dopant": "B", "codopant": "Sr", "share": 50}, "added_cations_1e14_per_cm2": {"B": 3.63, "Sr": 3.63}, "method": "Learned potentials made this structure. NEP89 quenched the two films, and PET-MAD relaxed them, and then, with every mass set to 25 u, melted the middle of the stack at 5000 K, held it at 3200 K for 4.5 ps, cooled it to 1400 K in 9 ps and then to 100 K, and relaxed it. r²SCAN at 500 eV (PAW, Γ point, dipole correction) then relaxed it for up to 12 steps, towards 0.12 eV/Å. Atoms tagged 0 stayed where the potentials put them, and those tagged 2 moved as one body. The undoped stacks' and crystalline oxides' values were calculated beforehand in the DFT code, with the same PAW files. A threshold shift is the vacuum step of a blank, which is the same stack with a layer of HfO₂, less this stack's.", "check_against_measurements": "This method missed its check: for six elements, differences between mean shifts were 0.32 V off, where 0.25 was allowed and predicting no change gives 0.44. That supports a large change's direction, and not its size. The other quantities are unchecked. No measured shift was compared for B. Measured with Sr alone, in other stacks: the most negative of five caps of unknown dose (Kirsch et al., Applied Physics Letters, 2008), whose shifts were 0.25 to 0.6 V in size (Sivasubramani et al., VLSI Symposium 2007).", "limits": "There is no silicon channel, gate metal or fixed charge, and the layer was put at the interface by hand. The potentials have no explicit long-range electrostatics. PET-MAD's energies favour large dipoles more than r²SCAN's do, so it probably exaggerates differences between layers. The slab's free faces can set its gap. The melt's height is fixed by an assumed volume for each oxide, which the added thickness mostly repeats.", "note": "This is one small glass. Its step scatters from glass to glass by 0.6 to 1.2 V, depending on the layer, so only the mean of many is a prediction. A state's shares are as the DFT code divides it among the atoms, and another division would give other shares.", "zero_of_the_shifts": "The blank only adds HfO₂ to HfO₂, which should shift nothing, yet its vacuum step lies 0.26 ± 0.05 V from that of the stack with no layer, for an unknown cause. So the zero of these shifts is unsure by about that much, and those from the blank were mostly more negative than the measured ones.", "threshold_shift_of_all_cells_V": {"mean": -0.779, "standard_error": 0.09, "cells": 127, "mean_from_the_stack_with_no_layer": -0.516}, "r2SCAN": {"vacuum_step_hafnia_less_silica_eV": -0.791, "slab_gap_eV": 4.006, "highest_filled_state_shares": {"Si": 0.0, "O": 0.92, "Hf": 0.03, "Sr": 0.03, "B": 0.02}, "lowest_empty_state_shares": {"Si": 0.0, "O": 0.41, "Hf": 0.59, "Sr": 0.0, "B": 0.0}, "threshold_shift_V": -0.825, "largest_force_left_eV_per_angstrom": 0.464, "dopants": {"B": {"effective_coordination_number": 2.71, "oxygen_bond_angstrom": 1.353, "share_of_its_oxygens_on_Si": 0.09, "share_of_its_oxygens_on_Hf": 0.73}, "Sr": {"effective_coordination_number": 5.53, "oxygen_bond_angstrom": 2.548, "share_of_its_oxygens_on_Si": 0.33, "share_of_its_oxygens_on_Hf": 0.57}}, "Si_O_Si_bridges": 46, "oxygens_on_one_Si": 4, "O_O_bonds": 0}, "structure_from_the_learned_potentials": {"cell_angstrom": [10.5, 10.5, 29.0], "elements": "Si O Si O O O O O O Si O O O O Si Si O Si O Si O O O O Si O Si Si O O Si O O Si Si Si O O O Si O Si O O O Si Si Si Si O O O O O O O O O O O Si Si O O Si O O Si O O O O Hf O O O O O O O O O O O Hf Hf Hf O Hf O O O O O Hf Hf O O Hf O Hf O O O Hf O O O O Hf Hf O O Hf O O O O Hf Hf O O Hf Hf O O Hf O O Hf O O O Hf Hf O O O Hf O Hf O Hf O O Sr Sr O O B B O O B O B O O O Sr O Sr", "tags": "111010101100101011100001100001100000100110101101111001101110001000011100111121222112111212221112212122221211222122212111211211122111122112212222111111111111111111", "positions_angstrom": [[4.939, 9.449, 11.586], [10.106, 1.248, 10.485], [2.406, 8.766, 12.991], [9.895, 1.526, 6.315], [5.881, 3.322, 12.574], [2.95, 8.216, 5.593], [4.037, 8.709, 12.744], [3.954, 6.67, 9.017], [8.311, 2.319, 12.32], [9.534, 1.269, 12.047], [7.539, 0.433, 5.546], [5.524, 9.154, 5.518], [1.598, 7.677, 12.062], [8.316, 4.594, 7.958], [7.845, 9.338, 11.602], [4.426, 3.384, 8.841], [3.532, 2.123, 12.799], [7.233, 4.596, 9.147], [1.978, 1.862, 10.746], [0.412, 2.685, 6.858], [1.203, 8.597, 7.504], [1.874, 0.763, 8.482], [1.94, 2.366, 6.441], [7.575, 5.965, 9.977], [8.47, 6.192, 11.372], [10.326, 4.081, 6.293], [7.068, 9.426, 5.988], [8.041, 10.284, 8.587], [0.317, 2.795, 8.487], [5.19, 8.565, 10.272], [2.869, 1.016, 11.802], [9.375, 7.399, 7.538], [2.1, 6.208, 7.087], [9.219, 7.242, 5.921], [4.06, 9.236, 6.247], [2.875, 1.327, 7.292], [0.093, 1.696, 13.186], [3.12, 4.274, 8.512], [8.546, 5.795, 5.596], [7.34, 3.535, 11.881], [6.378, 9.655, 12.32], [1.636, 7.568, 6.314], [8.062, 7.756, 11.785], [5.764, 4.244, 8.487], [7.391, 3.43, 10.267], [4.323, 3.431, 12.035], [8.265, 1.59, 6.423], [4.01, 8.244, 9.22], [1.381, 7.575, 10.448], [4.45, 3.068, 10.433], [7.683, 9.95, 10.106], [0.289, 7.352, 5.388], [3.415, 0.221, 6.248], [10.028, 5.97, 11.474], [2.584, 8.599, 9.932], [9.588, 9.929, 8.252], [7.802, 5.023, 12.386], [4.155, 0.275, 11.121], [8.964, 10.25, 12.334], [7.849, 1.303, 8.002], [10.303, 8.498, 8.302], [2.657, 5.803, 8.562], [1.6, 6.118, 9.758], [7.112, 9.356, 7.62], [8.732, 4.411, 6.414], [4.313, 8.902, 7.798], [8.168, 8.371, 5.386], [0.897, 1.643, 9.526], [2.065, 10.326, 12.614], [0.014, 8.209, 9.875], [4.19, 2.051, 7.938], [7.878, 3.098, 5.922], [4.318, 10.06, 18.102], [8.52, 1.451, 15.459], [0.843, 5.82, 20.05], [5.782, 6.047, 17.734], [0.808, 4.245, 23.613], [2.769, 3.412, 17.518], [4.31, 4.245, 23.613], [0.809, 9.494, 23.613], [9.561, 1.836, 21.604], [2.609, 0.801, 17.97], [7.56, 9.876, 16.18], [7.81, 9.493, 23.612], [7.641, 9.923, 18.209], [4.327, 4.672, 18.186], [6.263, 6.985, 19.343], [4.311, 9.493, 23.613], [2.327, 7.079, 19.451], [6.06, 9.811, 21.793], [6.058, 1.838, 21.604], [9.561, 9.81, 21.792], [6.061, 0.773, 17.958], [1.278, 6.219, 15.402], [1.259, 4.628, 16.773], [2.559, 8.343, 23.184], [4.306, 7.053, 23.551], [2.56, 5.912, 17.834], [9.561, 3.094, 23.186], [0.973, 8.328, 16.533], [4.31, 5.678, 22.083], [7.812, 4.244, 23.614], [7.812, 7.052, 23.554], [4.311, 1.804, 23.56], [9.604, 6.754, 19.451], [2.559, 4.563, 21.795], [2.842, 8.826, 18.672], [9.601, 0.158, 18.144], [9.561, 4.558, 21.791], [6.06, 3.093, 23.186], [9.561, 8.343, 23.184], [7.745, 0.818, 19.903], [0.81, 7.052, 23.557], [4.311, 0.431, 22.087], [2.554, 7.089, 21.599], [4.296, 6.117, 19.871], [0.811, 1.803, 23.559], [8.593, 3.212, 18.552], [10.456, 1.944, 15.187], [1.047, 9.842, 17.845], [2.562, 1.841, 21.605], [4.341, 0.759, 19.932], [9.708, 1.72, 19.493], [2.56, 3.095, 23.188], [0.915, 0.614, 19.956], [0.483, 8.195, 19.131], [2.45, 2.172, 19.415], [6.061, 4.561, 21.795], [6.061, 7.086, 21.601], [5.876, 2.073, 19.478], [4.122, 9.948, 16.206], [0.682, 3.031, 19.068], [4.567, 4.384, 15.727], [7.811, 0.428, 22.086], [0.809, 5.68, 22.083], [5.821, 8.852, 18.765], [6.234, 1.063, 15.066], [7.81, 1.802, 23.555], [0.811, 0.431, 22.086], [9.846, 3.546, 16.542], [7.812, 5.678, 22.084], [9.563, 7.086, 21.601], [6.06, 8.344, 23.183], [2.561, 9.815, 21.796], [7.813, 5.829, 20.006], [6.938, 3.32, 15.88], [5.662, 8.949, 14.813], [8.166, 8.052, 18.759], [3.51, 4.72, 12.389], [1.425, 7.601, 15.507], [9.373, 4.005, 17.785], [5.868, 3.372, 17.968], [5.028, 6.636, 14.706], [4.753, 5.529, 15.188], [1.404, 3.44, 15.12], [7.41, 0.619, 15.527], [4.145, 3.33, 19.764], [9.84, 5.303, 17.955], [2.084, 8.28, 14.464], [3.368, 1.745, 15.61], [0.948, 0.594, 16.063], [1.284, 5.143, 12.997]]}, "structure_after_r2SCAN": {"cell_angstrom": [10.5, 10.5, 29.0], "elements": "Si O Si O O O O O O Si O O O O Si Si O Si O Si O O O O Si O Si Si O O Si O O Si Si Si O O O Si O Si O O O Si Si Si Si O O O O O O O O O O O Si Si O O Si O O Si O O O O Hf O O O O O O O O O O O Hf Hf Hf O Hf O O O O O Hf Hf O O Hf O Hf O O O Hf O O O O Hf Hf O O Hf O O O O Hf Hf O O Hf Hf O O Hf O O Hf O O O Hf Hf O O O Hf O Hf O Hf O O Sr Sr O O B B O O B O B O O O Sr O Sr", "tags": "111010101100101011100001100001100000100110101101111001101110001000011100111121222112111212221112212122221211222122212111211211122111122112212222111111111111111111", "positions_angstrom": [[4.993, 9.462, 11.603], [10.128, 1.184, 10.42], [2.436, 8.833, 12.962], [9.895, 1.526, 6.315], [5.929, 3.402, 12.496], [2.95, 8.216, 5.593], [4.059, 8.73, 12.727], [3.954, 6.67, 9.017], [8.232, 2.157, 12.175], [9.548, 1.22, 11.968], [7.539, 0.433, 5.546], [5.524, 9.154, 5.518], [1.606, 7.719, 12.069], [8.316, 4.594, 7.958], [7.886, 9.308, 11.597], [4.426, 3.384, 8.841], [3.542, 2.199, 12.702], [7.228, 4.595, 9.129], [2.006, 1.901, 10.692], [0.412, 2.685, 6.858], [1.203, 8.597, 7.504], [1.874, 0.763, 8.482], [1.94, 2.366, 6.441], [7.552, 5.941, 9.995], [8.507, 6.169, 11.346], [10.326, 4.081, 6.293], [7.068, 9.426, 5.988], [8.041, 10.284, 8.587], [0.317, 2.795, 8.487], [5.196, 8.583, 10.272], [2.914, 1.049, 11.728], [9.375, 7.399, 7.538], [2.1, 6.208, 7.087], [9.219, 7.242, 5.921], [4.06, 9.236, 6.247], [2.875, 1.327, 7.292], [0.106, 1.831, 13.011], [3.12, 4.274, 8.512], [8.546, 5.795, 5.596], [7.393, 3.471, 11.792], [6.435, 9.615, 12.348], [1.636, 7.568, 6.314], [8.092, 7.721, 11.769], [5.764, 4.244, 8.487], [7.418, 3.396, 10.19], [4.366, 3.496, 12.006], [8.265, 1.59, 6.423], [4.013, 8.246, 9.228], [1.373, 7.581, 10.46], [4.443, 3.114, 10.426], [7.68, 9.956, 10.111], [0.289, 7.352, 5.388], [3.415, 0.221, 6.248], [10.073, 6.007, 11.387], [2.583, 8.597, 9.927], [9.588, 9.929, 8.252], [7.972, 4.906, 12.35], [4.242, 0.314, 11.124], [9.061, 10.183, 12.296], [7.849, 1.303, 8.002], [10.303, 8.498, 8.302], [2.657, 5.803, 8.562], [1.615, 6.123, 9.767], [7.112, 9.356, 7.62], [8.732, 4.411, 6.414], [4.313, 8.902, 7.798], [8.168, 8.371, 5.386], [0.907, 1.64, 9.507], [2.088, 10.373, 12.516], [0.016, 8.221, 9.871], [4.19, 2.051, 7.938], [7.878, 3.098, 5.922], [4.448, 10.475, 17.689], [8.45, 1.782, 15.041], [0.932, 6.245, 19.51], [5.769, 6.751, 17.066], [0.938, 4.739, 23.088], [3.001, 3.75, 17.102], [4.44, 4.739, 23.089], [0.94, 9.988, 23.089], [9.692, 2.33, 21.079], [2.744, 1.168, 17.481], [7.385, 10.289, 15.715], [7.94, 9.987, 23.088], [7.733, 10.397, 17.709], [4.478, 5.147, 17.6], [6.372, 7.467, 18.799], [4.441, 9.988, 23.089], [2.45, 7.472, 18.96], [6.191, 10.305, 21.269], [6.188, 2.332, 21.08], [9.691, 10.305, 21.268], [6.146, 1.284, 17.495], [1.104, 6.382, 15.168], [1.264, 4.804, 16.594], [2.689, 8.837, 22.66], [4.437, 7.548, 23.026], [2.622, 6.23, 17.38], [9.691, 3.588, 22.662], [0.795, 8.465, 16.368], [4.44, 6.173, 21.559], [7.942, 4.738, 23.09], [7.942, 7.546, 23.029], [4.442, 2.298, 23.036], [9.711, 7.253, 18.919], [2.69, 5.057, 21.27], [2.977, 9.184, 18.144], [9.689, 0.614, 17.65], [9.691, 5.052, 21.266], [6.19, 3.588, 22.662], [9.691, 8.837, 22.66], [7.887, 1.253, 19.405], [0.94, 7.546, 23.033], [4.442, 0.926, 21.563], [2.684, 7.583, 21.075], [4.455, 6.57, 19.328], [0.941, 2.297, 23.035], [8.61, 3.681, 18.328], [10.424, 2.127, 14.998], [1.151, 10.192, 17.469], [2.692, 2.335, 21.081], [4.455, 1.293, 19.427], [9.816, 2.161, 18.991], [2.69, 3.59, 22.664], [1.054, 1.117, 19.438], [0.632, 8.708, 18.897], [2.668, 2.593, 18.887], [6.192, 5.055, 21.271], [6.191, 7.581, 21.077], [6.083, 2.641, 18.935], [4.344, 10.178, 15.813], [0.812, 3.437, 18.31], [4.496, 4.634, 15.158], [7.942, 0.923, 21.562], [0.94, 6.175, 21.559], [5.983, 9.382, 18.471], [6.123, 1.697, 14.753], [7.94, 2.296, 23.031], [0.942, 0.925, 21.562], [9.653, 3.864, 16.18], [7.942, 6.172, 21.56], [9.694, 7.58, 21.077], [6.19, 8.838, 22.659], [2.691, 10.309, 21.272], [7.919, 6.35, 19.486], [7.071, 3.869, 15.19], [5.741, 8.541, 14.898], [8.28, 8.488, 18.098], [3.634, 4.808, 12.481], [1.308, 7.733, 15.366], [9.286, 4.426, 17.407], [6.106, 3.974, 17.412], [5.556, 6.397, 13.771], [4.822, 5.489, 14.248], [1.36, 3.602, 14.943], [7.243, 1.074, 15.115], [4.357, 3.828, 19.226], [9.82, 5.694, 17.532], [2.161, 8.405, 14.456], [3.634, 2.034, 15.24], [0.975, 0.711, 15.68], [1.278, 5.168, 12.926]]}, "run_times": ["melt and quench of 2 cells with the learned potential PET-MAD, 64 runs (162 atoms): 2,868 to 6,389 s each on 4 vCPUs (AMD EPYC).", "r²SCAN relaxation, 128 runs (162 atoms): 114 to 1,656 s each on 16 vCPUs (AMD EPYC, Intel Xeon).", "HSE06 single point, 4 runs (162 atoms): 556 to 766 s each on 16 vCPUs (AMD EPYC, Intel Xeon)."]}